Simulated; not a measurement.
{"formula": "Hf7Ni3", "space_group": "P6_3mc", "property": "Bader charges", "method": {"name": "r²SCAN, with Bader's analysis of the density", "program": "our DFT code", "known_error": "In our tests on over 100 crystals, our DFT code's and VASP's mean charges of an element differed by 0.01 e in the median, and by about 0.3 e at most, in perchlorates, where our DFT code's match a calculation with all the electrons."}, "notes": ["Sites are numbered by element in the order of the structure's list, and are given only where an element's atoms differ by 0.05 e or more.", "A Bader charge is not an oxidation state: in a salt it's usually smaller, and in an alloy it also counts how the atoms share the space.", "Our own script averages the atoms' charges, and gives any maximum of the density on a bond between two like atoms of a non-metal or metalloid to those atoms.", "Electrons between the atoms, as in an electride, count as an atom's unless the density has a maximum there.", "The values leave out spin–orbit coupling."], "values": {"mean_charges_e": {"Hf": 0.93, "Ni": -2.18}, "charges_of_unlike_sites_e": {"Hf1": 0.89, "Hf2": 1.07, "Hf3": 0.82}, "mean_basin_volumes_Å3": {"Hf": 17.8, "Ni": 21.4}}, "structure": {"cell": {"a": 8.821, "c": 5.61}, "sites": [["Hf", "2b", "1/3", "2/3", 0], ["Hf", "6c", 0.1324, 0.8676, 0.1735], ["Hf", "6c", 0.4599, 0.5401, 0.481], ["Ni", "6c", 0.1887, 0.8113, 0.7401]], "relaxed_in": "r²SCAN", "starting_structure": "a calculated one from the Alexandria database"}, "ground_state": {"method": "r²SCAN", "program": "our DFT code", "energy_above_hull_meV_per_atom": 18, "magnetic_order": "none"}, "run_times": {"this_property": ["Our DFT code, r²SCAN single point with Bader charges (20 atoms, 324 k-points): 80 s on 16 vCPUs (Intel Xeon)."]}}